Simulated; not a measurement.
{"formula": "SrGa2O4", "space_group": "P2_1/c", "property": "surface energy and band edges", "of": {"face": "(0 1 0)", "terminations": ["Sr, with Sr2O4 at 0.34 Å, Sr at 0.68 Å, O at 1.14 Å, Ga at 1.62 Å, Ga at 1.74 Å, 2 O at 1.85 Å, Ga2O2 at 2.04 Å, O at 2.49 Å, O at 2.69 Å, Ga2O2 at 3.14 Å and GaO2 at 3.37 Å beneath it as cut", "O, with Ga at 0.48 Å and GaO2 at 0.67 Å beneath it as cut"]}, "method": {"name": "r²SCAN on a slab", "program": "dft"}, "notes": ["The slab's two sides differ, so its energy and stress are their means, and any pair of numbers is in the order of the terminations.", "The slab is bare and stoichiometric. A learned potential (PET-OMat) chose its cut and starting positions, from which r²SCAN relaxed it, with its middle held.", "The remaining notes are on the crystal's structure and ground state.", "The gap in r²SCAN is typically 20 to 30% too narrow, by our tests."], "caution": "Some of these results are doubtful; see the notes after them.", "structure": {"cell": {"a": 8.387, "b": 8.99, "c": 10.687, "beta": 93.98}, "sites": [["Sr", "4e", 0.0041, 0.2119, 0.3692], ["Sr", "4e", 0.4639, 0.7374, 0.151], ["Ga", "4e", 0.1777, 0.0559, 0.1402], ["Ga", "4e", 0.2201, 0.5645, 0.3697], ["Ga", "4e", 0.2945, 0.1078, 0.6206], ["Ga", "4e", 0.3043, 0.5948, 0.8901], ["O", "4e", 0.0212, 0.0114, 0.8203], ["O", "4e", 0.1524, 0.2439, 0.076], ["O", "4e", 0.2173, 0.5647, 0.0419], ["O", "4e", 0.2261, 0.7495, 0.2926], ["O", "4e", 0.2594, 0.5859, 0.5395], ["O", "4e", 0.2829, 0.0792, 0.2983], ["O", "4e", 0.3516, 0.0585, 0.7859], ["O", "4e", 0.4903, 0.161, 0.5669]], "relaxed_in": "r²SCAN", "starting_structure": "a calculated one from the Materials Project", "slab": {"atoms": 168, "thickness_A": 27.0, "surface_cell": {"a": 8.39, "b": 10.69, "gamma": 86.0}}}, "values": {"mean_surface_energy_J_per_m2": null, "ionisation_energy_eV": null, "electron_affinity_eV": null}, "ground_state": {"method": "r²SCAN", "program": "dft", "energy_above_hull_meV_per_atom": 0, "magnetic_order": "none"}, "notes_on_the_results": {"notes": ["More than 3.5 Å below the face, neighbouring atoms move 0.9 Å against each other as the slab relaxes, so it may no longer be a piece of this crystal. So its figures are unreliable, and none is given as a value.", "The cut breaks 12.3 Sr–O (2.46 to 3.15 Å) and 4.5 Ga–O (1.83 to 1.86 Å) bonds per nm², besides 1.1 Sr–O (3.20 Å) contacts, for the two new faces together."], "on_the_method": {"known_error": "None applies, since it gives no value."}}, "run_times": {"this_property": ["The learned potential PET-OMat, first guess at the structure, which DFT may not use (56 atoms): 17 s on 4 vCPUs (Intel Xeon).", "The learned potential PET-OMat, screening and relaxations of candidate slabs, 4 runs: from 2.9 min (at most 128 atoms, 1 face) to 22 min (at most 200 atoms, 4 faces) on 16 vCPUs, summing to 47 min.", "r²SCAN relaxation in a fixed cell, 2 runs (112 atoms, 4 k-points, cell with vacuum): 77 s (7 steps) and 2.1 min (8 steps) on 16 vCPUs (AMD EPYC).", "r²SCAN single point, 2 runs: 8 s (56 atoms, 18 k-points) and 76 s (112 atoms, 6 k-points, cell with vacuum) on 16 vCPUs.", "r²SCAN single point (56 atoms, 18 k-points): 25 s on 4 vCPUs (AMD EPYC 9R45).", "r²SCAN single point (112 atoms, 6 k-points, cell with vacuum): 4 s on one H100 GPU.", "r²SCAN relaxation in a fixed cell, 6 runs (4 k-points, cell with vacuum): from 30 s (56 atoms, 6 steps) to 3.5 min (168 atoms, 9 steps) on 16 vCPUs (AMD EPYC), summing to 11 min.", "r²SCAN single point, 11 runs: from 16 s (56 atoms, 3×3×3 k-mesh) to 2.1 min (168 atoms, 6 k-points, cell with vacuum) on 16 vCPUs (AMD EPYC), summing to 11 min.", "r²SCAN single point with band energies, 5 runs: from 11 s (56 atoms, 12 k-points, bands at 1 k-point) to 6.7 min (168 atoms, 6 k-points, bands at 17 k-points, cell with vacuum) on 16 vCPUs (AMD EPYC), summing to 18 min.", "r²SCAN single point with band energies (56 atoms, 8 k-points, bands at 1 k-point): 23 s on 4 vCPUs (AMD EPYC).", "HSE06 single point (56 atoms, 8 k-points): 32 s on 32 vCPUs (AMD EPYC).", "HSE06 single point, 3 runs (4 k-points, cell with vacuum): from 69 s (56 atoms) to 4.2 min (112 atoms) on 16 vCPUs (AMD EPYC), summing to 9.2 min.", "Together these used 27 vCPU-hours and 4 s of an H100.", "These runs were for 4 cuts of its faces together."]}}